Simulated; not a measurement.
{"formula": "IrS2", "space_group": "Pnma", "property": "relaxed structure and ground state", "method": {"name": "HSEsol", "program": "dft", "in_general": "The crystal is relaxed with density functional theory in a plane-wave PAW code, using HSEsol, a hybrid of PBEsol with a quarter of exact exchange at short range, with spin. DFT starts from a learned potential's guess (PET-MAD or PET-OMat) where that lies near the starting structure, and from the starting structure too where the guess goes far. A few collinear magnetic orders are tried wherever a moment survives, and the relaxation keeps the starting symmetry unless such an order lowers it. All this is at 0 K, for perfectly ordered crystals, without zero-point energy, spin–orbit coupling, a Hubbard U or long-range dispersion forces. Here r²SCAN relaxes each crystal first and searches its magnetic orders. HSEsol then relaxes it again on a coarser k-mesh, and its energy is corrected to the usual mesh by the change that r²SCAN shows between the two. In HSE06, where we tested it, that leaves an error of about 2 meV per atom in an insulator, and up to 20 in a metal. Where both functionals give a crystal no moments and a gap of over 0.15 eV, and r²SCAN shows that the coarser mesh displaces its structure, that is corrected in the same way.", "caveats": ["HSEsol keeps HSE06's screening length, which HSE06's authors chose partly by its agreement with 13 solids' measured band gaps, and this crystal may have been among them."]}, "values": {"volume_Å3_per_atom": 16.16, "density_g_per_cm3": 8.78, "formation_energy_eV_per_atom": -0.628, "band_gap_eV": 1.35, "least_direct_gap_eV": 1.44, "magnetic_order": "none"}, "structure": {"cell": {"a": 19.581, "b": 3.55, "c": 5.579}, "sites": [["Ir", "4c", 0.0774, 0.25, 0.075], ["Ir", "4c", 0.3035, 0.25, 0.0589], ["S", "4c", 0.1235, 0.25, 0.4574], ["S", "4c", 0.2651, 0.25, 0.6743], ["S", "4c", 0.3572, 0.25, 0.4403], ["S", "4c", 0.4912, 0.25, 0.7236]], "relaxed_in": "HSEsol", "starting_structure": "a measured one from the Crystallography Open Database", "before_relaxation": {"space_group": "Pnma", "cell": {"a": 19.791, "b": 3.567, "c": 5.624}, "sites": [["Ir", "4c", 0.0769, 0.25, 0.076], ["Ir", "4c", 0.3038, 0.25, 0.0599], ["S", "4c", 0.1247, 0.25, 0.4531], ["S", "4c", 0.2631, 0.25, 0.672], ["S", "4c", 0.3585, 0.25, 0.4388], ["S", "4c", 0.4908, 0.25, 0.727]]}}, "measured": ["Measured at an unlisted temperature: a = 19.791 Å, b = 3.567 Å and c = 5.624 Å (Jobic et al., Journal of Solid State Chemistry 89, 315, 1990; COD 1538595). The relaxed volume is 2.3% smaller. In the measured cell, the relaxed fractional coordinates put every atom within 0.05 Å of its measured place."], "notes_on_the_results": {"notes": ["Relaxed IrS₂: space group Pnma, 24 atoms in the primitive cell, 16.16 Å³ per atom, 8.78 g/cm³", "Neighbours: Ir1 has 6 S at 2.31 to 2.38 Å [IrS₆ octahedron, angles 81 to 100°]. Ir2 has 6 S at 2.27 to 2.37 Å [IrS₆ octahedron, angles 81 to 100°]. S1 has 3 Ir (1 at 2.32 and 2 at 2.35 Å). S2 has 1 S at 2.22 Å and 3 Ir (1 at 2.27 and 2 at 2.32 Å). S3 has 1 S at 2.22 Å and 3 Ir (2 at 2.31 and 1 at 2.37 Å). S4 has 3 Ir (1 at 2.37 and 2 at 2.38 Å). The shortest Ir–Ir distance is 3.55 Å.", "Formation energy: −0.628 eV per atom, from fcc Ir (space group Fm-3m) and orthorhombic S₈ (space group Fddd).", "Magnetism: no moments. No lower state with moments came from a search in r²SCAN, or from a start with high spins in HSEsol.", "r²SCAN had relaxed the crystal to 16.83 Å³ per atom.", "Band gap (HSEsol): 1.35 eV, indirect, from a point near k = (0.06, 0.15, 0.18) to a point near k = (0, 0, 0.1). At their nearest, the two edges' k-points lie 0.29 Å⁻¹ apart. The least direct gap is 1.44 eV, at a point near k = (0, 0, 0.09). On this structure r²SCAN's gap is 0.83 eV, and its least direct gap is 0.97 eV. Here k is in the reciprocal axes of the conventional cell."]}, "run_times": {"this_calculation": ["r²SCAN single point, 2 runs (24 atoms, 24 k-points): 11 s and 72 s (spin-polarised) on 4 vCPUs (Intel Xeon).", "r²SCAN single point, 3 runs (24 atoms): from 8 s (128 k-points) to 16 s (96 k-points) on 16 vCPUs, summing to 35 s.", "r²SCAN relaxation (24 atoms, 48 k-points, 10 steps): 75 s on 16 vCPUs (AMD EPYC).", "HSEsol single point, 4 runs (24 atoms, 24 k-points): from 2.3 min to 6.5 min (spin-polarised) on 16 vCPUs, summing to 15 min.", "PBEsol+U single point (24 atoms, 12 k-points, spin-polarised): 36 s on 4 vCPUs (Intel Xeon).", "HSEsol relaxation (24 atoms, 24 k-points, 9 steps): 9.5 min on 16 vCPUs (AMD EPYC).", "r²SCAN single point with band energies, 3 runs (24 atoms, 60 k-points): from 10 s (bands at 37 k-points) to 14 s (bands at 83 k-points) on 16 vCPUs (AMD EPYC), summing to 36 s.", "r²SCAN single point with band energies (24 atoms, 60 k-points, bands at 7 k-points): 28 s on 4 vCPUs (Intel Xeon).", "HSEsol single point with band energies (24 atoms, 50 k-points, bands at 6 k-points): 2.0 min on 32 vCPUs (AMD EPYC).", "Together these used 8.5 vCPU-hours."]}}